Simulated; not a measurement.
{"material": "amorphous In₇₆Zn₂₄ oxide", "family": "amorphous oxide semiconductors", "design": {"base": "In", "second": "Zn", "second_percent": 24, "third": null, "third_percent": 0, "fourth": null, "fourth_percent": 0}, "nominal_atomic_percent": {"In": 31.93, "O": 57.98, "Zn": 10.08}, "method": "One cell of this glass, which learned potentials quenched from the melt and DFT then relaxed. One cell's values scatter about the glass's. Springs kept the hot anions from pairing. So fast a quench leaves more disorder than a real glass has, and the composition may really crystallise or unmix. VASP then calculated the cells in r²SCAN+rVV10 at one k-point, without spin. A cell counts as relaxed if no force is over 0.15 eV/Å. A learned potential proposes how the ions follow a strain or a field, and directions in which it slides are pinned. That can leave one cell's modulus a fifth too high. The moduli are Voigt's averages, an upper bound. Neighbours are counted within 1.32 times the cation's usual distance to its three nearest anions, and their means are over the cations. The mean bond length averages each kind of bond's median. The formation energy is from the elements' crystals and molecules, whose runs had their own cutoff and k-meshes, with no correction. The electrons' responses are plain r²SCAN's. The spectrum is of independent electrons on a finer mesh, with the empty bands raised by HSE06's shift. Tauc's line is fitted where α is 30,000 to 200,000 per cm, and no gap is given where it ends well below the cells' lowest transitions. The index is at 633 nm, from ε∞ in a finite field, with that spectrum's dispersion.", "check_against_measurements": {"summary": "Against measurements on dense films and bulk glasses of oxides and oxynitrides, this method's mean error, and its root-mean-square error in a change, were: density 1% low and 5% (45 cases); Young's modulus 18% low and 21% (29 cases); index 1% high and 3% (34 cases); dielectric constant κ 3% low and 37% (76 cases); Tauc gap 13% low and 23% (31 cases, and 1 with no value). Over amorphous materials of all sorts, they were 1% high and 2% for 50 bond lengths, and 1% high and 13% for 53 coordination numbers. No formation energy or thermal conductivity was compared.", "properties": {"density": {"bar": "met", "least_change_taken_as_resolved": "12%"}, "Young's modulus": {"bar": "missed, with an error in a change of 21% (23% among films), against a bar of 11% and 64% for predicting no change", "least_change_taken_as_resolved": "26%"}, "refractive index": {"bar": "missed, with an error in a change of 4.1% among films, against a bar of 3.5% and 19% for predicting no change", "least_change_taken_as_resolved": "7%"}, "dielectric constant κ": {"bar": "missed, with an error in a change of 37% (45% among films), against a bar of 15% and 90% for predicting no change", "least_change_taken_as_resolved": "57%"}, "mean bond length": {"bar": "missed, with an error in a change of 2.7% among films, against a bar of 2% and 22% for predicting no change", "least_change_taken_as_resolved": "4%"}, "mean coordination number": {"bar": "missed, with an error in a change of 13% (15% among films), against a bar of 10% and 69% for predicting no change", "least_change_taken_as_resolved": "17%"}}}, "atoms_in_the_cell": {"In": 32, "O": 58, "Zn": 10}, "density_g_per_cm3": 6.552, "youngs_modulus_gpa": 106.951, "mean_coordination": 5.19, "mean_bond_length_angstrom": 2.121, "formation_energy_ev_per_atom": -1.721, "bulk_modulus_gpa": 116.637, "shear_modulus_gpa": 39.695, "failures": [], "structure_from_the_learned_potential": {"cubic_cell_side_angstrom": 11.027, "positions_angstrom": {"In": [[6.375, 5.281, 0.956], [10.178, 4.467, 6.385], [9.748, 10.56, 10.279], [4.548, 2.355, 1.109], [10.661, 5.427, 0.226], [8.276, 1.253, 7.703], [6.665, 7.822, 3.573], [5.47, 2.002, 5.949], [6.391, 5.849, 6.226], [10.889, 7.99, 8.775], [1.733, 5.336, 9.165], [5.828, 0.058, 9.782], [0.139, 10.775, 6.986], [5.948, 9.215, 6.898], [5.125, 6.215, 9.196], [2.288, 1.684, 3.835], [9.499, 5.349, 3.149], [8.104, 2.459, 0.378], [1.669, 8.316, 0.758], [9.327, 7.529, 5.756], [8.035, 7.998, 0.038], [10.702, 2.765, 9.168], [8.277, 5.016, 8.842], [8.294, 10.65, 5.007], [4.995, 3.049, 8.935], [0.73, 2.687, 1.269], [4.355, 4.519, 4.078], [7.509, 2.935, 3.719], [3.291, 0.123, 6.984], [4.766, 10.581, 3.508], [9.937, 0.271, 2.296], [1.415, 9.574, 4.219]], "O": [[0.256, 1.556, 3.075], [10.609, 8.738, 6.809], [2.731, 10.788, 3.129], [6.988, 9.915, 3.527], [2.02, 7.317, 8.377], [6.401, 9.56, 0.1], [9.76, 0.952, 5.963], [6.199, 3.96, 5.155], [3.4, 8.984, 10.976], [4.685, 8.599, 2.806], [2.792, 5.79, 3.127], [10.07, 9.915, 3.963], [3.687, 2.207, 7.22], [9.3, 3.699, 4.57], [10.268, 0.783, 8.616], [3.053, 5.209, 5.821], [4.384, 1.488, 10.227], [1.666, 6.243, 0.19], [1.613, 0.275, 5.55], [8.975, 8.8, 9.39], [3.677, 4.671, 9.054], [2.637, 2.574, 1.898], [11.01, 4.477, 2.068], [4.664, 10.001, 8.372], [7.868, 0.811, 10.011], [6.259, 3.395, 10.872], [9.24, 3.899, 10.435], [1.238, 3.264, 4.966], [5.017, 7.248, 7.375], [4.62, 6.398, 0.177], [10.484, 5.979, 9.17], [7.726, 10.348, 7.001], [4.887, 10.733, 5.65], [9.092, 3.254, 7.797], [9.013, 9.775, 1.214], [0.801, 3.951, 7.693], [7.854, 4.303, 2.176], [6.778, 7.256, 1.591], [0.988, 3.69, 10.45], [0.458, 9.225, 10.364], [5.343, 6.408, 4.433], [4.782, 4.298, 1.988], [2.698, 8.314, 5.28], [0.841, 8.38, 2.604], [10.819, 5.975, 5.051], [10.36, 1.326, 0.393], [4.149, 2.408, 4.358], [8.568, 5.862, 6.853], [6.253, 4.705, 8.068], [6.231, 1.641, 7.927], [7.176, 7.949, 5.737], [7.222, 1.409, 5.027], [8.778, 7.225, 3.748], [9.567, 6.895, 1.152], [7.17, 6.285, 10.085], [1.833, 10.351, 8.14], [5.506, 0.774, 1.996], [8.175, 1.44, 2.215]], "Zn": [[3.201, 5.501, 1.243], [3.616, 7.399, 3.868], [4.993, 8.306, 0.85], [2.856, 9.116, 9.178], [1.474, 5.251, 4.422], [3.015, 7.008, 6.681], [9.911, 8.335, 2.495], [7.084, 10.672, 1.656], [2.409, 3.52, 6.592], [10.597, 2.217, 4.768]]}}, "structure_relaxed_by_dft": {"cubic_cell_side_angstrom": 11.003, "positions_angstrom": {"In": [[6.355, 5.275, 0.949], [10.153, 4.457, 6.367], [9.719, 10.538, 10.252], [4.534, 2.354, 1.095], [10.645, 5.414, 0.223], [8.256, 1.256, 7.684], [6.649, 7.808, 3.561], [5.456, 1.994, 5.943], [6.373, 5.838, 6.214], [10.875, 7.979, 8.753], [1.726, 5.321, 9.136], [5.812, 0.057, 9.762], [0.134, 10.757, 6.964], [5.937, 9.199, 6.884], [5.105, 6.21, 9.173], [2.288, 1.677, 3.829], [9.47, 5.331, 3.126], [8.085, 2.469, 0.404], [1.669, 8.308, 0.768], [9.316, 7.512, 5.739], [8.017, 7.978, 0.036], [10.68, 2.752, 9.153], [8.257, 5.004, 8.821], [8.268, 10.614, 5.001], [4.983, 3.046, 8.915], [0.735, 2.677, 1.268], [4.346, 4.511, 4.068], [7.483, 2.917, 3.712], [3.279, 0.111, 6.977], [4.766, 10.571, 3.491], [9.933, 0.252, 2.287], [1.399, 9.56, 4.221]], "O": [[0.267, 1.541, 3.065], [10.594, 8.722, 6.786], [2.725, 10.757, 3.12], [6.976, 9.899, 3.507], [2.016, 7.3, 8.356], [6.389, 9.526, 0.084], [9.729, 0.951, 5.947], [6.188, 3.948, 5.147], [3.386, 9.005, 10.964], [4.675, 8.584, 2.799], [2.783, 5.788, 3.114], [10.049, 9.885, 3.971], [3.674, 2.196, 7.212], [9.271, 3.695, 4.556], [10.247, 0.78, 8.596], [3.059, 5.193, 5.809], [4.363, 1.483, 10.199], [1.658, 6.241, 0.176], [1.616, 0.289, 5.541], [8.953, 8.774, 9.358], [3.666, 4.662, 9.043], [2.64, 2.579, 1.899], [10.996, 4.462, 2.07], [4.644, 9.972, 8.357], [7.85, 0.817, 10.013], [6.24, 3.394, 10.834], [9.223, 3.894, 10.415], [1.232, 3.259, 4.951], [5.004, 7.24, 7.357], [4.6, 6.39, 0.175], [10.456, 5.964, 9.137], [7.718, 10.321, 7.004], [4.874, 10.704, 5.637], [9.067, 3.246, 7.78], [8.996, 9.737, 1.209], [0.795, 3.94, 7.672], [7.84, 4.263, 2.143], [6.771, 7.232, 1.588], [0.999, 3.68, 10.429], [0.443, 9.207, 10.363], [5.334, 6.395, 4.424], [4.782, 4.285, 1.99], [2.685, 8.314, 5.282], [0.831, 8.366, 2.607], [10.8, 5.971, 5.043], [10.346, 1.319, 0.388], [4.156, 2.392, 4.336], [8.544, 5.852, 6.834], [6.233, 4.692, 8.046], [6.213, 1.627, 7.918], [7.168, 7.951, 5.718], [7.201, 1.396, 5.027], [8.747, 7.191, 3.744], [9.535, 6.857, 1.154], [7.15, 6.28, 10.052], [1.809, 10.321, 8.132], [5.51, 0.79, 1.982], [8.179, 1.422, 2.233]], "Zn": [[3.185, 5.484, 1.235], [3.604, 7.396, 3.867], [4.974, 8.294, 0.847], [2.859, 9.088, 9.155], [1.46, 5.227, 4.391], [3.004, 6.993, 6.66], [9.881, 8.305, 2.498], [7.084, 10.648, 1.636], [2.4, 3.507, 6.579], [10.566, 2.205, 4.751]]}}, "run_times": ["melt and quench on the learned potential PET-MAD-S 1.6 (with VASP's single points, to correct its pressure), 4 runs (100 atoms): 2,609 to 4,127 s each on 16 vCPUs (AMD EPYC, Intel Xeon).", "r²SCAN+rVV10 relaxation in VASP, 6 runs (100 atoms): 752 to 9,848 s each on 16 vCPUs (AMD EPYC).", "r²SCAN response to a field in VASP, 4 runs (100 atoms): 2,399 to 4,241 s each on 16 vCPUs (AMD EPYC, Intel Xeon).", "r²SCAN+rVV10 force constants in VASP, 4 runs (100 atoms): 1,809 to 2,444 s each on 16 vCPUs (AMD EPYC).", "r²SCAN+rVV10 elastic constants in VASP, 6 runs (100 atoms): 2,446 to 5,470 s each on 16 vCPUs (AMD EPYC, Intel Xeon).", "HSE06 levels in VASP, 4 runs (100 atoms): 194 to 452 s each on 16 vCPUs (AMD EPYC, Intel Xeon).", "r²SCAN optical spectrum in VASP, 4 runs (100 atoms): 1,361 to 1,776 s each on 16 vCPUs (AMD EPYC).", "melt and quench on the learned potential PET-MAD-S 1.6, 2 runs (100 atoms): 2,387 to 3,809 s each on 16 vCPUs (Intel Xeon)."]}